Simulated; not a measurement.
{"formula": "CaLaAu2Sb2", "space_group": "P6_3/mmc", "property": "electric field gradients and quadrupole couplings", "method": {"name": "r²SCAN+rVV10", "program": "dft", "known_error": "These runs use's own PAW data, which differ from the ground state's."}, "notes": ["The gradients are for atoms at rest. Vzz is the tensor's principal value of largest size. A coupling is the size of eQVzz/h, for the isotope's tabulated quadrupole moment Q (Stone, IAEA, INDC(NDS)-0833, 2021).", "Spin–orbit coupling is left out, which can move the gradients at and beside Au and Sb. In our tests it moved some heavy elements' by next to nothing, and Bi's in Bi₂Se₃ by over half."], "caution": "Some of these results are doubtful; see the notes after them.", "structure": {"cell": {"a": 4.616, "c": 16.989}, "sites": [["Ca", "2a", 0, 0, 0], ["La", "2b", 0, 0, 0.25], ["Au", "4f", "1/3", "2/3", 0.1486], ["Sb", "4f", "1/3", "2/3", 0.613]], "relaxed_in": "r²SCAN+rVV10", "starting_structure": "a calculated one, made by putting other elements into a structure from the Materials Project or the Crystallography Open Database and relaxing it with the learned potential PET-OMat"}, "values": {"sites": {"Ca": {"Vzz_1e21_V_per_m2": 0.29, "asymmetry": 0.0, "isotope": "43Ca", "quadrupole_coupling_size_MHz": 0.289, "highest_NQR_line_MHz": 0.062}, "La": {"Vzz_1e21_V_per_m2": 4.83, "asymmetry": 0.0, "isotope": "139La", "quadrupole_coupling_size_MHz": 24.1, "highest_NQR_line_MHz": 5.15}, "Au": {"Vzz_1e21_V_per_m2": 17.8, "asymmetry": 0.0, "Vzz_axis": "along c", "isotope": "197Au", "quadrupole_coupling_size_MHz": 235, "highest_NQR_line_MHz": 117}, "Sb": {"Vzz_1e21_V_per_m2": -16.4, "asymmetry": 0.0, "isotope": "121Sb", "quadrupole_coupling_size_MHz": 216, "highest_NQR_line_MHz": 64.7}}}, "ground_state": {"method": "r²SCAN+rVV10", "program": "dft", "energy_above_hull_meV_per_atom": 20, "magnetic_order": "none"}, "notes_on_the_results": {"notes": ["By Löwdin's projections in the DFT code, Au's d orbitals hold 9.63 electrons, and dxy + dx²−y² − (dxz + dyz)/2 − dz² is −0.06, with z along the axis of Vzz. These counts move charge from anions to cations, so they compare only between sites with like neighbours, and to about 0.03 electron. A positive imbalance makes Vzz more positive, but uneven p orbitals, which aren't counted, often outweigh it.", "The gradient at Au is less sure than the known error says. Those of linear gold(I) were 11 to 38% too small, and those of square-planar gold(III) up to 1.9 mm/s off, most of all where the measured one is near zero.", "At Ca, La and Sb, a coarser mesh of k-points may change the gradient by up to a quarter, or by 0.04 × 10²¹ V/m² where it is small."]}, "run_times": {"this_property": ["r²SCAN+rVV10 single point with electric field gradients (12 atoms, 784 k-points): 70 s on 4 vCPUs (Intel Xeon).", "r²SCAN+rVV10 single point with electric field gradients on a coarser k-mesh as a check (12 atoms, 363 k-points): 22 s on 4 vCPUs (Intel Xeon).", "r²SCAN+rVV10 single point (12 atoms, 363 k-points): 31 s on 4 vCPUs (AMD EPYC).", "Together these used 8.2 vCPU-minutes."]}}